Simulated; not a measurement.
{"formula": "LaPtAu", "space_group": "C2/m", "property": "orbital make-up of the electronic states", "method": {"name": "r²SCAN, with Löwdin's projections of the states", "program": "our DFT code", "known_error": "In our tests on 61 crystals, our DFT code and VASP agreed within 0.05 eV on a centre and 1 point on a share nine times in ten, but another choice of orbitals often changes a share by 10 to 60% of itself, and typically moves a centre by 0.1 eV, or by 0.3 for an early metal's d and 0.7 for a metal's p."}, "notes": ["Our DFT code projects the states on free atoms' orbitals, made orthogonal by Löwdin's method, and our own script averages over energy, so counts and shares are approximate.", "A shell's centre is the mean energy of the middle 80% of its filled states, over all its element's atoms, and its marks are the means around their 10% and 90% points. Its count includes its share of the bonds, so a formally empty shell has one too.", "Energies are from the Fermi level, and states are counted down to −12 eV, or −17 for La 5d. A shell may have gaps between its marks, so its centre is a mean and needn't be a level. Weight in a distant band can pull a mark far out, and the centre too.", "Densities of states are of both spins, and are converged to about 5%, except beside narrow peaks and in dips. Those at the Fermi level are averaged over about 0.1 eV, so beside a steep edge they take in its tail.", "The rest of the states lies in shells that aren't named, such as most elements' outer s, or in no orbital, as between the atoms. Most metals' empty p shells aren't projected on, so their neighbours' counts and shares take in part of that weight.", "The d shell of La is wide enough to take in part of the neighbours' states, so its weight in the filled states and at the Fermi level can be too high.", "The f shell of La is empty in the free atom, so its count is mixed in from other states, and its weight in the filled states and at the Fermi level depends much on the projection.", "These states are calculated without spin–orbit coupling, which would split Au 5d and Pt 5d."], "caution": "The crystal's structure or ground state is in some doubt; see the notes after the results.", "values": {"filled_shells": {"La 5d": {"electrons_per_atom": 2.1, "centre_eV": -3.02, "lower_mark_eV": -5.7, "upper_mark_eV": -0.4}, "La 4f": {"electrons_per_atom": 0.2, "centre_eV": -2.54, "lower_mark_eV": -5.0, "upper_mark_eV": -0.4}, "Pt 5d": {"electrons_per_atom": 9.0, "centre_eV": -3.1, "lower_mark_eV": -5.0, "upper_mark_eV": -1.7}, "Au 5d": {"electrons_per_atom": 9.6, "centre_eV": -4.56, "lower_mark_eV": -5.5, "upper_mark_eV": -2.7}}, "states_at_the_fermi_level_per_eV_per_atom": 0.53, "mean_states_per_eV_per_atom_in_ranges_from_the_fermi_level": {"−1.5 to 0 eV": 0.39, "−0.3 to 0 eV": 0.47, "0 to 0.3 eV": 0.56, "0 to 1.5 eV": 0.63}, "shares_at_the_fermi_level_percent": {"La 5d": 48, "Pt 5d": 13, "La 4f": 5, "Au 5d": 3, "the rest": 31}, "states_at_the_fermi_level_per_eV_per_atom_of_its_element": {"La 5d": 0.76, "La 4f": 0.076, "Pt 5d": 0.21, "Au 5d": 0.054}}, "structure": {"cell": {"a": 10.507, "b": 4.26, "c": 7.458, "beta": 124.69}, "sites": [["La", "4i", 0.0509, 0, 0.2997], ["Pt", "4i", 0.3485, 0, 0.3325], ["Au", "4i", 0.3372, 0, 0.922]], "relaxed_in": "r²SCAN", "starting_structure": "a calculated one from the Alexandria database"}, "ground_state": {"method": "r²SCAN", "program": "our DFT code", "energy_above_hull_meV_per_atom": 19, "magnetic_order": "none"}, "notes_on_the_results": {"notes": ["Within 1.5 eV of the Fermi level the density of states, per eV and atom and averaged over about 0.1 eV, is highest (0.87) at +1.30 eV. Within 1.5 eV of the Fermi level it is lowest (0.28) at −1.05 eV.", "The remaining notes are on the crystal's structure and ground state.", "The crystal lies 19 meV per atom above another structure of this formula, one from our own calculations in space group Pnma."]}, "run_times": {"this_property": ["Our DFT code, r²SCAN single point with density of states (6 atoms, 10×10×10 k-mesh, 18×18×18 k-mesh for the density of states): 74 s on 16 vCPUs (Intel Xeon)."]}}